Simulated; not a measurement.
{"material": "amorphous SiO₂/largely crystalline HfO₂ with an oxide layer of 75% Ta and 25% Sr", "family": "dipole layers between amorphous silica and largely crystalline hafnia", "design": {"dopant": "Ta", "codopant": "Sr", "share": 25}, "added_cations_1e14_per_cm2": {"Sr": 1.81, "Ta": 5.44}, "method": "Learned potentials made this structure. NEP89 quenched the two films, and PET-MAD relaxed them, and then, with every mass set to 25 u, melted the middle of the stack at 5000 K, held it at 3200 K for 4.5 ps, cooled it to 1400 K in 9 ps and then to 100 K, and relaxed it. r²SCAN at 500 eV (PAW, Γ point, dipole correction) then relaxed it for up to 12 steps, towards 0.12 eV/Å. Atoms tagged 0 stayed where the potentials put them, and those tagged 2 moved as one body. The undoped stacks' and crystalline oxides' values were calculated beforehand in the DFT code, with the same PAW files. A threshold shift is the vacuum step of a blank, which is the same stack with a layer of HfO₂, less this stack's.", "check_against_measurements": "This method missed its check: for six elements, differences between mean shifts were 0.32 V off, where 0.25 was allowed and predicting no change gives 0.44. That supports a large change's direction, and not its size. The other quantities are unchecked. Measured with Sr alone, in other stacks: the most negative of five caps of unknown dose (Kirsch et al., Applied Physics Letters, 2008), whose shifts were 0.25 to 0.6 V in size (Sivasubramani et al., VLSI Symposium 2007).", "limits": "There is no silicon channel, gate metal or fixed charge, and the layer was put at the interface by hand. The potentials have no explicit long-range electrostatics. PET-MAD's energies favour large dipoles more than r²SCAN's do, so it probably exaggerates differences between layers. The slab's free faces can set its gap. The melt's height is fixed by an assumed volume for each oxide, which the added thickness mostly repeats.", "note": "This is one small glass. Its step scatters from glass to glass by 0.6 to 1.2 V, depending on the layer, so only the mean of many is a prediction. A state's shares are as the DFT code divides it among the atoms, and another division would give other shares.", "zero_of_the_shifts": "The blank only adds HfO₂ to HfO₂, which should shift nothing, yet its vacuum step lies 0.26 ± 0.05 V from that of the stack with no layer, for an unknown cause. So the zero of these shifts is unsure by about that much, and those from the blank were mostly more negative than the measured ones.", "threshold_shift_of_all_cells_V": {"mean": -0.465, "standard_error": 0.065, "cells": 127, "mean_from_the_stack_with_no_layer": -0.205}, "r2SCAN": {"vacuum_step_hafnia_less_silica_eV": -1.033, "slab_gap_eV": 3.872, "highest_filled_state_shares": {"O": 0.94, "Si": 0.05, "Hf": 0.0, "Sr": 0.01, "Ta": 0.0}, "lowest_empty_state_shares": {"O": 0.4, "Si": 0.03, "Hf": 0.0, "Sr": 0.01, "Ta": 0.56}, "threshold_shift_V": -0.196, "largest_force_left_eV_per_angstrom": 0.788, "dopants": {"Sr": {"effective_coordination_number": 4.7, "oxygen_bond_angstrom": 2.544, "share_of_its_oxygens_on_Si": 0.44, "share_of_its_oxygens_on_Hf": 0.22}, "Ta": {"effective_coordination_number": 4.33, "oxygen_bond_angstrom": 1.9, "share_of_its_oxygens_on_Si": 0.19, "share_of_its_oxygens_on_Hf": 0.67}}, "Si_O_Si_bridges": 44, "oxygens_on_one_Si": 8, "O_O_bonds": 0}, "structure_from_the_learned_potentials": {"cell_angstrom": [10.5, 10.5, 30.0], "elements": "O Si O O Si Si O O O O O Si O Si O Si O O Si O O O O Si Si O Si O Si O Si O O O Si Si O O Si O O O Si O Si O Si Si Si O O O Si Si O O O Si O O O O O O O Si O O O O O O O O O Hf Hf O O O O O O O O Hf O O O O O O O Hf O O O O O O Hf Hf O O O O Hf O Hf Hf O O O Hf Hf O O O O Hf O O O Hf O Hf O O O Hf Hf Hf O Hf O Hf O Hf Hf Hf Hf O O Hf Sr O O O O O Ta O Ta O O Ta O O O O O O O Sr O Ta Ta O Ta", "tags": "1000001100100110001011011011110010101011100100010011000011100010000010102122111222221221122212122111122111111221111212211121222222222211112211111111111111111111111111111", "positions_angstrom": [[8.247, 9.537, 9.849], [5.124, 1.172, 6.437], [5.323, 3.706, 8.775], [8.865, 1.651, 6.14], [7.66, 2.62, 6.659], [10.136, 1.412, 7.11], [7.187, 3.796, 12.074], [3.39, 0.22, 10.872], [8.237, 4.099, 6.406], [4.528, 6.225, 8.781], [8.632, 7.35, 14.354], [8.641, 9.618, 8.267], [7.549, 8.554, 5.415], [5.102, 1.716, 14.464], [2.194, 4.308, 12.764], [0.167, 6.698, 8.801], [8.772, 8.165, 7.565], [3.753, 8.69, 9.242], [2.708, 9.848, 9.65], [9.89, 0.076, 7.988], [8.975, 3.998, 10.216], [5.443, 2.012, 12.883], [0.75, 8.021, 8.005], [9.079, 7.258, 12.817], [0.935, 7.695, 11.195], [2.434, 0.303, 8.3], [7.154, 8.825, 10.831], [8.0, 8.057, 11.945], [2.098, 4.682, 11.215], [3.379, 4.452, 10.232], [5.025, 7.752, 8.825], [9.002, 6.321, 5.596], [6.164, 1.833, 10.489], [10.246, 2.674, 8.138], [9.641, 1.574, 12.166], [6.013, 2.256, 8.972], [0.126, 0.798, 13.09], [3.163, 4.462, 7.377], [10.215, 3.01, 9.763], [0.47, 6.602, 15.666], [8.011, 1.274, 12.257], [3.552, 1.296, 6.056], [1.809, 5.321, 7.075], [4.108, 8.623, 15.917], [9.44, 5.14, 6.625], [1.423, 5.681, 8.628], [2.34, 0.419, 6.691], [8.736, 4.244, 11.815], [8.935, 7.883, 5.956], [7.305, 10.165, 7.542], [1.528, 9.032, 10.483], [9.7, 3.2, 12.619], [4.047, 4.688, 8.769], [1.264, 8.144, 6.455], [5.156, 1.198, 8.075], [0.493, 4.634, 6.355], [6.215, 7.874, 9.916], [6.746, 2.235, 11.943], [10.029, 1.603, 10.557], [9.471, 5.82, 8.102], [0.996, 1.225, 6.285], [10.416, 8.448, 5.552], [9.049, 5.709, 12.356], [2.024, 6.709, 6.209], [6.22, 2.295, 5.947], [6.49, 9.203, 6.494], [7.465, 2.416, 8.263], [5.609, 8.139, 7.349], [10.216, 7.181, 10.234], [2.268, 9.375, 6.168], [0.981, 3.801, 10.395], [5.518, 10.246, 5.759], [4.501, 5.014, 24.535], [2.739, 4.217, 20.285], [6.985, 10.263, 22.767], [8.46, 3.263, 24.154], [9.287, 6.709, 20.391], [5.686, 8.499, 20.999], [9.321, 2.538, 15.572], [1.735, 3.26, 22.769], [4.503, 8.512, 24.532], [6.982, 3.264, 22.772], [9.708, 3.272, 22.567], [4.503, 1.513, 24.532], [1.911, 6.392, 11.319], [5.87, 5.014, 23.062], [4.461, 10.265, 22.575], [6.474, 3.648, 16.721], [0.257, 6.644, 18.965], [1.736, 6.76, 22.771], [2.061, 1.508, 24.582], [9.755, 1.515, 24.521], [5.044, 7.978, 18.526], [0.622, 5.01, 23.054], [3.152, 8.681, 20.568], [7.315, 8.514, 24.583], [2.06, 5.008, 24.584], [0.534, 1.626, 20.903], [2.796, 6.584, 19.381], [5.707, 1.454, 20.953], [1.987, 1.584, 19.203], [0.625, 8.509, 23.051], [4.457, 6.765, 22.576], [5.351, 5.112, 20.917], [0.311, 8.419, 20.939], [3.229, 1.404, 20.683], [7.251, 4.828, 18.43], [2.39, 4.728, 17.414], [7.3, 8.674, 18.346], [0.626, 1.509, 23.051], [7.316, 1.512, 24.582], [6.086, 10.252, 19.071], [6.739, 7.555, 16.517], [9.86, 10.308, 20.522], [4.456, 3.206, 20.447], [2.061, 8.511, 24.582], [0.137, 7.832, 12.623], [6.984, 6.763, 22.772], [1.738, 10.261, 22.766], [4.316, 3.956, 16.92], [9.041, 8.438, 17.271], [3.658, 2.657, 18.389], [9.754, 5.015, 24.528], [9.683, 3.244, 20.329], [9.756, 8.512, 24.523], [8.461, 6.761, 24.155], [4.456, 3.268, 22.577], [9.708, 6.764, 22.566], [7.314, 5.013, 24.585], [3.206, 3.259, 24.161], [8.462, 10.262, 24.152], [5.873, 1.512, 23.06], [9.711, 10.264, 22.566], [3.208, 10.259, 24.158], [8.384, 4.832, 20.241], [7.046, 1.52, 19.306], [7.528, 6.822, 19.194], [4.597, 6.918, 20.351], [3.207, 6.759, 24.161], [5.874, 8.514, 23.06], [4.521, 10.186, 20.412], [6.064, 3.264, 19.245], [0.285, 5.013, 20.869], [1.609, 8.301, 19.34], [1.066, 2.437, 14.471], [4.24, 5.744, 15.703], [3.404, 10.468, 18.522], [1.976, 0.778, 16.215], [0.652, 3.232, 18.884], [4.179, 2.764, 15.274], [2.92, 9.865, 16.813], [6.063, 9.722, 11.69], [1.597, 5.038, 19.062], [8.561, 1.42, 20.545], [4.212, 0.35, 14.16], [4.338, 10.044, 12.39], [5.238, 5.511, 18.073], [8.542, 8.938, 19.948], [8.578, 5.466, 17.012], [0.847, 10.31, 19.154], [1.774, 8.542, 17.331], [8.404, 2.988, 18.404], [7.794, 0.649, 17.542], [2.38, 6.462, 14.06], [3.59, 8.489, 12.745], [4.994, 7.126, 16.785], [7.81, 2.22, 16.44], [6.522, 1.46, 15.19], [9.266, 6.965, 16.122]]}, "structure_after_r2SCAN": {"cell_angstrom": [10.5, 10.5, 30.0], "elements": "O Si O O Si Si O O O O O Si O Si O Si O O Si O O O O Si Si O Si O Si O Si O O O Si Si O O Si O O O Si O Si O Si Si Si O O O Si Si O O O Si O O O O O O O Si O O O O O O O O O Hf Hf O O O O O O O O Hf O O O O O O O Hf O O O O O O Hf Hf O O O O Hf O Hf Hf O O O Hf Hf O O O O Hf O O O Hf O Hf O O O Hf Hf Hf O Hf O Hf O Hf Hf Hf Hf O O Hf Sr O O O O O Ta O Ta O O Ta O O O O O O O Sr O Ta Ta O Ta", "tags": "1000001100100110001011011011110010101011100100010011000011100010000010102122111222221221122212122111122111111221111212211121222222222211112211111111111111111111111111111", "positions_angstrom": [[8.259, 9.543, 9.844], [5.124, 1.172, 6.437], [5.323, 3.706, 8.775], [8.865, 1.651, 6.14], [7.66, 2.62, 6.659], [10.136, 1.412, 7.11], [7.234, 3.647, 12.16], [3.427, 0.249, 10.847], [8.237, 4.099, 6.406], [4.528, 6.225, 8.781], [8.663, 7.301, 14.248], [8.641, 9.618, 8.267], [7.549, 8.554, 5.415], [5.248, 1.663, 14.429], [2.216, 4.363, 12.733], [0.167, 6.698, 8.801], [8.772, 8.165, 7.565], [3.753, 8.69, 9.242], [2.718, 9.859, 9.641], [9.89, 0.076, 7.988], [8.94, 3.878, 10.218], [5.554, 1.686, 12.822], [0.75, 8.021, 8.005], [9.118, 7.202, 12.73], [0.96, 7.714, 11.173], [2.434, 0.303, 8.3], [7.175, 8.797, 10.797], [8.019, 7.987, 11.869], [2.107, 4.729, 11.185], [3.383, 4.432, 10.222], [5.025, 7.752, 8.825], [9.002, 6.321, 5.596], [6.192, 1.797, 10.47], [10.246, 2.674, 8.138], [9.826, 1.545, 12.156], [6.013, 2.256, 8.972], [0.338, 0.835, 13.101], [3.163, 4.462, 7.377], [10.249, 3.001, 9.759], [0.598, 6.56, 15.4], [8.191, 1.177, 12.151], [3.552, 1.296, 6.056], [1.809, 5.321, 7.075], [4.556, 8.699, 15.64], [9.44, 5.14, 6.625], [1.423, 5.681, 8.628], [2.34, 0.419, 6.691], [8.753, 4.164, 11.815], [8.935, 7.883, 5.956], [7.305, 10.165, 7.542], [1.544, 9.06, 10.478], [9.787, 3.17, 12.579], [4.047, 4.688, 8.769], [1.264, 8.144, 6.455], [5.156, 1.198, 8.075], [0.493, 4.634, 6.355], [6.226, 7.856, 9.893], [6.875, 2.083, 11.907], [10.238, 1.582, 10.551], [9.471, 5.82, 8.102], [0.996, 1.225, 6.285], [10.416, 8.448, 5.552], [9.073, 5.654, 12.268], [2.024, 6.709, 6.209], [6.22, 2.295, 5.947], [6.49, 9.203, 6.494], [7.465, 2.416, 8.263], [5.609, 8.139, 7.349], [10.234, 7.191, 10.227], [2.268, 9.375, 6.168], [0.95, 3.902, 10.373], [5.518, 10.246, 5.759], [4.864, 4.978, 24.088], [3.347, 4.728, 19.873], [7.349, 10.227, 22.321], [8.824, 3.228, 23.707], [9.678, 6.702, 20.011], [5.939, 8.404, 20.573], [9.504, 2.611, 15.3], [2.099, 3.224, 22.322], [4.866, 8.476, 24.085], [7.346, 3.229, 22.325], [10.071, 3.236, 22.12], [4.867, 1.477, 24.085], [1.967, 6.435, 11.258], [6.234, 4.978, 22.615], [4.824, 10.23, 22.128], [6.76, 3.713, 16.422], [0.631, 6.629, 18.501], [2.099, 6.724, 22.324], [2.424, 1.472, 24.135], [10.119, 1.48, 24.074], [5.477, 7.987, 18.226], [0.985, 4.975, 22.607], [3.396, 8.617, 20.074], [7.678, 8.479, 24.136], [2.424, 4.972, 24.137], [0.898, 1.594, 20.428], [3.183, 6.751, 18.46], [5.984, 1.418, 20.569], [2.284, 1.559, 18.509], [0.988, 8.474, 22.604], [4.82, 6.73, 22.129], [5.872, 5.085, 20.464], [0.671, 8.39, 20.442], [3.535, 1.376, 20.075], [7.508, 4.83, 18.296], [2.618, 4.712, 16.867], [7.588, 8.676, 18.132], [0.989, 1.474, 22.604], [7.679, 1.477, 24.135], [6.376, 10.261, 18.726], [7.132, 7.543, 16.263], [10.23, 10.306, 20.098], [4.733, 3.178, 20.01], [2.424, 8.476, 24.135], [0.151, 7.832, 12.581], [7.348, 6.727, 22.325], [2.101, 10.225, 22.319], [4.636, 4.079, 16.576], [9.382, 8.435, 17.103], [3.932, 2.807, 18.044], [10.117, 4.98, 24.081], [10.085, 3.227, 19.926], [10.119, 8.476, 24.076], [8.825, 6.726, 23.708], [4.819, 3.233, 22.13], [10.072, 6.729, 22.12], [7.677, 4.977, 24.138], [3.57, 3.224, 23.714], [8.825, 10.226, 23.705], [6.236, 1.477, 22.614], [10.075, 10.228, 22.12], [3.571, 10.224, 23.711], [8.789, 4.812, 19.97], [7.393, 1.465, 19.064], [7.899, 6.814, 18.948], [4.829, 6.781, 19.879], [3.571, 6.724, 23.714], [6.237, 8.478, 22.613], [4.778, 10.104, 19.988], [6.361, 3.162, 18.869], [0.725, 5.009, 20.41], [1.913, 8.349, 18.741], [1.229, 2.626, 14.449], [4.604, 5.811, 15.401], [3.786, 10.325, 17.976], [2.186, 1.158, 16.422], [1.095, 3.287, 18.499], [4.376, 2.851, 14.989], [3.212, 10.032, 16.251], [6.092, 9.695, 11.657], [2.009, 5.132, 18.588], [8.934, 1.427, 20.249], [4.219, 0.341, 14.317], [4.408, 10.14, 12.355], [5.541, 5.55, 17.82], [8.806, 9.0, 19.696], [8.855, 5.41, 16.857], [1.133, 10.291, 18.651], [2.02, 8.738, 16.655], [8.723, 2.995, 18.134], [8.172, 0.648, 17.3], [2.6, 6.502, 14.051], [3.636, 8.609, 12.728], [5.355, 7.201, 16.491], [8.069, 2.26, 16.26], [6.64, 1.391, 15.151], [9.43, 6.944, 15.967]]}, "run_times": ["melt and quench of 2 cells with the learned potential PET-MAD, 64 runs (169 atoms): 2,132 to 3,980 s each on 4 vCPUs (AMD EPYC, Intel Xeon).", "r²SCAN relaxation, 128 runs (169 atoms): 130 to 752 s each on 16 vCPUs (AMD EPYC, Intel Xeon).", "HSE06 single point, 4 runs (169 atoms): 419 to 652 s each on 16 vCPUs (AMD EPYC)."]}